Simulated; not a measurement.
{"formula": "BaNiCo3O8", "space_group": "R-3m", "property": "magnetic ground state among collinear orders", "method": {"name": "r²SCAN+U (U = 2.4 eV on Ni and 2.3 eV on Co)", "program": "dft", "known_error": "On oxides and halides with a U in our tests, it told rightly whether a magnet has a net moment or is an antiferromagnet in 158 of 184, missed measured ordered moments by 0.3 μB on average, and gave an order to 10 of 11 that really have none. Its competing phases and elements may have used one too. Put on one zero, their energies agreed within 0.13 meV per atom in nine of ten, but about one magnetic run in fifty ended in another state."}, "notes": ["The moments are spins alone, and a site's is that within a sphere whose radius is about 0.4 of its atom's shortest bond.", "A label such as O1 counts that element's sites, in the structure's order.", "In our tests on oxides, the gap in r²SCAN with a U missed measured ones by 0.5 eV on average, and was about as often too wide as too narrow."], "caution": "Some of these results are doubtful; see the notes after them.", "structure": {"cell": {"a": 5.676, "c": 18.967}, "sites": [["Ba", "3a", 0, 0, 0], ["Ni", "3b", 0, 0, 0.5], ["Co", "9d", 0.5, 0, 0.5], ["O", "6c", 0, 0, 0.2194], ["O", "18h", 0.1564, 0.8436, 0.1159]], "relaxed_in": "r²SCAN+U (U = 2.4 eV on Ni and 2.3 eV on Co)", "starting_structure": "a calculated one, made by putting other elements into a structure from the Materials Project or the Crystallography Open Database and relaxing it with the learned potential PET-OMat"}, "values": {"magnetic_order": "ferrimagnetic", "kind_of_order_is_decided_in_this_method": true, "net_moment_μB_per_formula_unit": 1.0, "magnetisation_T": 0.066, "site_moments_μB": {"Ni": -1.52, "Co": 0.85, "O1": -0.16}, "list_of_orders": [{"order": "spins opposed in all of the Co–Ni pairs at 2.85 Å, none of the Co–Co pairs at 2.85 Å and none of the Co–Ni pairs at 6.57 Å", "energy_meV_per_magnetic_atom": -62}, {"order": "the ground state's order (spins opposed in all of the Co–Ni pairs at 2.85 Å, none of the Co–Co pairs at 2.85 Å and all of the Co–Ni pairs at 6.57 Å)", "energy_meV_per_magnetic_atom": -62}, {"order": "spins opposed in 2/3 of the Co–Ni pairs at 2.85 Å, 2/3 of the Co–Co pairs at 2.85 Å and 1/3 of the Co–Ni pairs at 6.57 Å", "energy_meV_per_magnetic_atom": -44}, {"order": "parallel spins (1.0 μB on Co)", "energy_meV_per_magnetic_atom": 0}]}, "ground_state": {"method": "r²SCAN+U", "program": "dft", "energy_above_hull_meV_per_atom": 51}, "notes_on_the_results": {"notes": ["By their coarse meshes of k-points, the list's energies can be several meV off.", "Spins are opposed in all of the Co–Ni pairs at 2.84 Å.", "This is the lowest state found from 16 collinear starts. The list's distances and energies, per Ni or Co atom, are from rougher runs with fewer k-points, on the structure relaxed from parallel spins. With the two compared states relaxed and with the full k-points, this state lies 71 meV per Ni or Co atom below parallel spins. The order that is lowest in the list has no final run to set against this one, so the pattern of the opposed spins is in doubt. The list leaves out further states, from −44 up.", "The electrons with a U may settle in several states, and this is the lowest that a search found in this cell. A run that starts from free atoms' orbitals, with high parallel spins, ends instead in a metal with moments of 2.5 μB. That lies 233 meV per atom above the lowest state that a search of the orbitals finds, with both on a starting guess that a learned potential had relaxed and DFT hadn't."]}}